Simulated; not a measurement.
{"formula": "Ba2Ca2BiSbS", "space_group": "I4mm", "property": "Seebeck coefficient against doping and temperature", "of": {"carriers": "holes"}, "method": {"name": "Boltzmann equation at a constant relaxation time, on HSE06's bands with spin–orbit coupling, as our own script fitted them to its levels and r²SCAN's", "program": "The DFT code and BoltzTraP2 26.3.1", "known_error": "In our tests on 16 doped crystals with gaps under 1 eV in r²SCAN, it missed 66 measured coefficients by 20 μV/K in the median, and nine in ten by under 70. Our checks add no k-points between the lines that a note describes, so a value can occasionally be off by several times what they show, above all where many bands cross near an edge, as in a supercell."}, "notes": ["Each mass is that of one parabolic band with as many holes and the same conductivity or Seebeck coefficient. Those are of the holes alone, and count the undoped crystal's own among them.", "While one sign of carrier conducts, the coefficient depends on how the relaxation time changes with energy, and not on its length. The second set of values has scattering in proportion to the density of states, which in doped crystals missed measurements by more, nearly always falling short, and sometimes had the wrong sign.", "The highest power factor is sought among the dopings of 10¹⁷ to 10²¹ per cm³ that give the coefficient the carriers' own sign, and leave the Fermi level within 0.5 eV of the gap.", "Doping only moves the Fermi level in the static crystal's bands, which is crude at 10²¹ per cm³. Phonon drag and polarons are left out, and whether the crystal can be so doped or so heated isn't calculated.", "The remaining notes are on the crystal's structure and ground state.", "The ground state's two gaps alone don't show whether spin–orbit coupling has inverted the bands.", "Without spin–orbit coupling, the gap in r²SCAN+rVV10 of a compound of Pb, Bi or Po can be far wider than the real one, as it is in PbTe and Bi₂Te₃.", "With spin–orbit coupling a gap in r²SCAN+rVV10 is usually too narrow, unless the bands are inverted, so it needn't be nearer the real one than the gap without."], "caution": "Some of these results are doubtful; see the notes after them.", "structure": {"cell": {"a": 5.241, "c": 18.062}, "sites": [["Ba", "2a", 0, 0, 0], ["Ba", "2a", 0, 0, 0.3472], ["Ca", "4b", 0, 0.5, 0.1715], ["Bi", "2a", 0, 0, 0.8003], ["Sb", "2a", 0, 0, 0.5471], ["S", "2a", 0, 0, 0.1733]], "relaxed_in": "r²SCAN+rVV10", "starting_structure": "a calculated one from the Open Quantum Materials Database"}, "values": {"net_doping_per_cm3": [1e+18, 1e+19, 1e+20, 1e+21], "seebeck_coefficient_microvolt_per_K": {"300 K": [398, 208, 63, 14], "600 K": [477, 295, 124, 32], "900 K": [141, 335, 171, 51]}, "seebeck_coefficient_with_scattering_by_density_of_states_microvolt_per_K": {"300 K": [340, 155, 21, -11], "600 K": [405, 236, 66, -17], "900 K": [-33, 257, 106, -15]}, "seebeck_coefficient_by_axis_microvolt_per_K": {"a": {"300 K": [398, 208, 59, 14], "600 K": [474, 291, 118, 32], "900 K": [140, 330, 164, 51]}, "c": {"300 K": [null, null, 232, 15], "600 K": [617, 466, 254, 30], "900 K": [156, 454, 267, 48]}}, "conductivity_over_relaxation_time_1e18_per_ohm_m_s": {"300 K": [0.11, 1.1, 7.4, 31], "600 K": [0.086, 0.82, 6.5, 30], "900 K": [0.18, 0.67, 5.6, 28]}, "conductivity_over_relaxation_time_by_axis_1e18_per_ohm_m_s": {"a": {"300 K": [0.17, 1.6, 11, 40], "600 K": [0.13, 1.2, 9.3, 39], "900 K": [0.26, 0.96, 7.9, 36]}, "c": {"300 K": [null, null, 0.48, 13], "600 K": [0.0055, 0.055, 0.87, 12], "900 K": [0.026, 0.09, 1.1, 11]}}, "undoped_seebeck_coefficient_microvolt_per_K": {"300 K": 7, "600 K": -23, "900 K": -30}, "undoped_seebeck_coefficient_with_scattering_by_density_of_states_microvolt_per_K": {"300 K": -400, "600 K": -231, "900 K": -165}, "undoped_seebeck_coefficient_by_axis_microvolt_per_K": {"a": {"300 K": 42, "600 K": -9, "900 K": -29}, "c": {"300 K": -874, "600 K": -307, "900 K": -35}}, "undoped_conductivity_over_relaxation_time_1e18_per_ohm_m_s": {"300 K": 2.9e-05, "600 K": 0.017, "900 K": 0.17}, "undoped_conductivity_over_relaxation_time_by_axis_1e18_per_ohm_m_s": {"a": {"300 K": 4.2e-05, "600 K": 0.024, "900 K": 0.25}, "c": {"300 K": 3.3e-06, "600 K": 0.0023, "900 K": 0.027}}, "undoped_carriers_of_each_sign_per_cm3": {"300 K": 130000000000000.0, "600 K": 9.2e+16, "900 K": 1.2e+18}, "fermi_level_below_the_valence_band_top_eV": {"300 K": [-0.06, 0.01, 0.13, 0.45], "600 K": [-0.18, -0.05, 0.11, 0.44], "900 K": [-0.28, -0.14, 0.07, 0.42]}, "conductivity_mass_in_electron_masses": {"300 K": [0.25, 0.26, 0.38, 0.91], "600 K": [0.33, 0.34, 0.43, 0.95], "900 K": [0.42, 0.43, 0.5, 1.0]}, "seebeck_mass_in_electron_masses": {"300 K": [0.48, 0.48, 0.46, 0.48], "600 K": [0.49, 0.49, 0.51, 0.53], "900 K": [0.51, 0.52, 0.53, 0.57]}, "highest_power_factor_over_relaxation_time_1e10_W_per_m_K2_s": {"300 K": 5.0, "600 K": 10, "900 K": 16}, "doping_at_that_power_factor_per_cm3": {"300 K": 2e+19, "600 K": 6e+19, "900 K": 1e+20}, "seebeck_coefficient_at_that_power_factor_microvolt_per_K": {"300 K": 162, "600 K": 161, "900 K": 160}, "gap_of_these_bands_eV": 0.56}, "ground_state": {"method": "r²SCAN+rVV10", "program": "dft", "energy_above_hull_meV_per_atom": 0, "magnetic_order": "none"}, "notes_on_the_results": {"notes": ["The bands are r²SCAN's, corrected by a fit to HSE06's own levels at 42 k-points. Near the edges the fit misses a point that is left out of it by about 3 meV, on average.", "The bands have a gap of 0.56 eV, against a gap of 0.42 eV in r²SCAN with spin–orbit coupling.", "Within 0.3 eV of their top, the valence bands have maxima at the zone-boundary point k = (0, 0, 1) (one valley) and at Γ (one valley, 0.16 eV lower). Here k is in the reciprocal axes of the conventional cell. Valleys with a barrier of under 15 meV between them count as one. Where two bands cross, the interpolation can make the crossing look like a valley.", "The sums count the calculated bands' states within 1.2 eV of the band edges, with BoltzTraP2's limit on the Fermi function's argument (fd._FD_XMAX) set to 60. For the second set, our script finds the mean squared velocity at each energy in bins of 0.005 meV, on up to eight randomly shifted k-meshes.", "BoltzTraP2 interpolated the bands from 219 k-points that symmetry leaves distinct, and misses further points near the edges by about 1 meV. The crystal's lattice planes lie up to 9.0 Å apart, so each k-point near a band edge was put on a line of 12 across the zone, at right angles to those planes. As a check, the sums were repeated with lines of half as many, and with a Fourier series that is smoother from one line to the next, each time with other random shifts. That changes the given tables of Seebeck coefficients and conductivities by 2% or less, with a coefficient's size taken as at least 86 μV/K and at most 500. The values along an axis are null wherever it conducts under 2% as well as the best, since the fit's errors of a few meV can exceed the bands' own dispersion along it.", "The undoped crystal's own electrons and holes change the coefficient by 10 μV/K or more up to 10¹⁸ per cm³ at 600 K and up to 10¹⁹ at 900 K, and the second set's often at heavier doping and lower temperature too. Those values hang on the gap, and on giving electrons and holes the same relaxation time.", "The undoped values hang on the gap, and the coefficient above all on the assumption that electrons and holes have the same relaxation time. At 300 K the two sets disagree even in its sign, so the bands alone don't settle it. At 300 and 600 K they hold only for a perfect crystal, since a real one's defects can outnumber so few carriers.", "The values without an axis are for grains of all orientations side by side. It can conduct under 5% as well along c as it does at best, so the coefficient there is of little use, and a few carriers of the other sign can set it."]}, "run_times": {"this_property": ["r²SCAN single point, 2 runs (7 atoms): 7 s (36 k-points) and 15 s (147 k-points) on 4 vCPUs (AMD EPYC).", "r²SCAN single point with band energies, 2 runs (7 atoms, 100 k-points): 15 s (bands at 10 k-points) and 25 s (bands at 61 k-points) on 4 vCPUs (AMD EPYC).", "r²SCAN+SOC single point with band energies, 5 runs (7 atoms, 72 k-points): from 9 s (bands at 12 k-points) to 20 s (bands at 43 k-points) on 16 vCPUs (AMD EPYC), summing to 71 s.", "r²SCAN+SOC single point with band energies (7 atoms, 72 k-points, bands at 6 k-points): 22 s on 4 vCPUs (AMD EPYC).", "Gaussian-process model of a hybrid's correction to the bands, 3 runs: 2 s each on 4 vCPUs (Intel Xeon), summing to 6 s.", "HSE06+SOC single point with band energies, 2 runs (7 atoms, 25 k-points, light settings): 1.9 min (bands at 16 k-points) and 2.3 min (bands at 20 k-points) on 16 vCPUs (AMD EPYC).", "r²SCAN+SOC single point with band energies (7 atoms, 72 k-points, bands at 120 k-points): 1.8 min on 16 vCPUs (Intel Xeon).", "BoltzTraP2, band interpolation and Boltzmann transport, 3 runs (7 atoms, 18 bands): from 19 s (219 irreducible k-points) to 28 s (167 irreducible k-points) on 4 vCPUs (AMD EPYC), summing to 73 s.", "BoltzTraP2, band interpolation and search for valleys (7 atoms, 18 bands, 105 irreducible k-points): 8 s on 4 vCPUs (AMD EPYC).", "Together these used 2.1 vCPU-hours."]}}